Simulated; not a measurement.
{"formula": "Sr2Ge", "space_group": "Pnma", "property": "effective masses", "method": {"name": "r²SCAN without spin–orbit coupling or phonons, as the bare bands' conductivity masses, averaged over each edge's carriers at 300 K", "program": "The DFT code and BoltzTraP2 26.3.1", "known_error": "In our tests against HSE06 with spin–orbit coupling, r²SCAN's mean masses were 8% off for the electrons of 12 semiconductors and 13% off for the holes of nine, which were mostly too light."}, "notes": ["A carrier's mass is the harmonic mean over directions.", "The distance to the next band is the least at one k-point, among the states within 0.1 eV of the edge."], "structure": {"cell": {"a": 8.158, "b": 5.163, "c": 9.598}, "sites": [["Sr", "4c", 0.0178, 0.25, 0.1733], ["Sr", "4c", 0.1503, 0.25, 0.5791], ["Ge", "4c", 0.2532, 0.25, 0.8992]], "relaxed_in": "r²SCAN", "starting_structure": "a measured one from the Crystallography Open Database"}, "values": {"electron_mass_mₑ": 0.29, "electron_masses_by_direction_mₑ": {"along b": 0.15, "along a": 0.57, "along c": 0.63}, "electron_density_of_states_mass_mₑ": 0.35, "effective_density_of_conduction_states_at_300_K_per_cm3": 5.3e+18, "conduction_bottom_at": "Γ", "distance_to_the_next_conduction_band_eV": 0.29, "hole_mass_mₑ": 0.61, "hole_masses_by_direction_mₑ": {"along b": 0.37, "along a": 0.54, "along c": 2.5}, "hole_density_of_states_mass_mₑ": 1.4, "effective_density_of_valence_states_at_300_K_per_cm3": 4.2e+19, "valence_top_at": "Γ", "distance_to_the_next_valence_band_eV": 0.0}, "ground_state": {"method": "r²SCAN", "program": "dft", "energy_above_hull_meV_per_atom": 0, "magnetic_order": "none"}, "notes_on_the_results": {"notes": ["The remaining notes are on the crystal's structure and ground state.", "At its size, the gap in r²SCAN is typically 20 to 40% too narrow, by our tests, and can be under half the real one."]}, "run_times": {"this_property": ["r²SCAN single point with band energies, 6 runs (12 atoms, 60 k-points): from 5 s (bands at 36 k-points) to 57 s (bands at 320 k-points) on 16 vCPUs (AMD EPYC), summing to 3.4 min.", "BoltzTraP2, band interpolation and Boltzmann transport (12 atoms, 6 bands, 679 irreducible k-points): 15 s on 4 vCPUs (Intel Xeon).", "Together these used 56 vCPU-minutes."]}}